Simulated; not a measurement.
{"formula": "Ga4Se3S", "space_group": "P6_3mc", "property": "relaxed structure and formation energy", "method": {"name": "r²SCAN+rVV10", "program": "dft", "known_error": "On layered crystals in our tests, it missed measured formation enthalpies by 0.08 eV per atom and volumes by 1.9% on average. Its competing phases and elements may have used any of our builds. Put on one zero, their energies agreed within 0.13 meV per atom in nine of ten, but about one magnetic run in fifty ended in another state."}, "notes": ["The hull is built from a list of measured and predicted phases of these elements, in the same method. Most of those were relaxed by a learned potential and then loosely by DFT, which in a few left the potential's cell as it was.", "A label such as Ga1 counts that element's sites, in the structure's order.", "The formation energy is relative to α-Ga, trigonal Se and orthorhombic S₈.", "Our list of phases has no other structure of this formula, so none was compared.", "The gap in r²SCAN+rVV10 is typically 20 to 30% too narrow, by our tests."], "values": {"formation_energy_eV_per_atom": -0.692, "energy_above_hull_meV_per_atom": 8, "cohesive_energy_eV_per_atom": 3.61, "band_gap_eV": 1.54, "gap_is_direct": true, "least_direct_gap_eV": 1.54, "density_g_per_cm3": 4.78, "volume_Å3_per_atom": 23.8, "magnetic_order": "none", "dimensions_of_bonding": 2, "is_polar": true, "nearest_neighbours_Å": {"Ga–S": 2.37, "Ga–Ga": 2.43, "Ga–Se": 2.44}, "neighbours": {"Ga1, Ga3 and Ga4": "1 Ga at 2.43 to 2.44 Å and 3 Se at 2.44 to 2.45 Å [GaSe₃, with angles of 99°]", "Ga2": "3 S at 2.37 Å and 1 Ga at 2.44 Å [GaS₃, with angles of 103°]", "Se1, Se2 and Se3": "3 Ga at 2.44 to 2.45 Å", "S": "3 Ga at 2.37 Å"}, "lowest_mixture_of_other_formulas": [{"formula": "GaSe", "space_group": "R3m", "share_of_atoms": 0.75, "formation_energy_eV_per_atom": -0.676, "structure_is_from": "the Materials Project"}, {"formula": "GaS", "space_group": "P6_3/mmc", "share_of_atoms": 0.25, "formation_energy_eV_per_atom": -0.774, "structure_is_from": "the Materials Project"}], "energy_above_that_mixture_meV_per_atom": 8}, "structure": {"cell": {"a": 3.712, "c": 31.907}, "sites": [["Ga", "2a", 0, 0, 0], ["Ga", "2a", 0, 0, 0.0763], ["Ga", "2b", "1/3", "2/3", 0.2467], ["Ga", "2b", "1/3", "2/3", 0.3228], ["Se", "2a", 0, 0, 0.2098], ["Se", "2a", 0, 0, 0.3597], ["Se", "2b", "1/3", "2/3", 0.9632], ["S", "2b", "1/3", "2/3", 0.108]], "relaxed_in": "r²SCAN+rVV10", "before_relaxation": {"source": "a calculated one, made by putting other elements into a structure from the Materials Project or the Crystallography Open Database and relaxing it with the learned potential PET-OMat", "space_group": "P6_3mc", "cell": {"a": 3.785, "c": 34.531}, "sites": [["Ga", "2a", 0, 0, 0], ["Ga", "2a", 0, 0, 0.0716], ["Ga", "2b", "1/3", "2/3", 0.2426], ["Ga", "2b", "1/3", "2/3", 0.314], ["Se", "2a", 0, 0, 0.2083], ["Se", "2a", 0, 0, 0.3485], ["Se", "2b", "1/3", "2/3", 0.9657], ["S", "2b", "1/3", "2/3", 0.1011]]}}, "notes_on_the_results": {"notes": ["DFT reaches this structure both by itself and after a learned potential has taken the relaxation's first steps. No distortion of lower symmetry was looked for, except any that an order of spins or orbitals brings, so the crystal may be unstable against one.", "Through their 3 Se, Ga1, Ga3 and Ga4 each share corners with 6 Ga (Ga–Se–Ga 99°). Through its 3 S, Ga2 shares corners with 6 Ga (Ga–S–Ga 103°).", "The strongest bonds, judged by their lengths, form layers, and the shortest contact between those is Se–S at 3.89 Å.", "No moments survive from a start with parallel spins.", "The band gap is direct, at Γ. The conduction bands are as low at M, to within 0.01 eV."]}, "run_times": {"relaxation_and_ground_state": ["The learned potential PET-MAD, first guess at the structure, which DFT may not use (16 atoms): 12 s on 4 vCPUs (Intel Xeon).", "r²SCAN+rVV10 single point, 2 runs (16 atoms, 36 k-points, spin-polarised): 19 to 38 s each on 4 vCPUs (Intel Xeon).", "r²SCAN+rVV10 relaxation, 4 runs (16 atoms): from 21 s (27 k-points, 2 steps) to 86 s (200 k-points, 5 steps) on 4 vCPUs (Intel Xeon), summing to 3.0 min.", "r²SCAN+rVV10 single point with band energies, 3 runs (16 atoms, 36 k-points): from 12 s (bands at 18 k-points) to 22 s (bands at 42 k-points) on 4 vCPUs, summing to 54 s.", "Together these used 20 vCPU-minutes."]}}